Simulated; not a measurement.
{"formula": "BaAg2ZnF8", "space_group": "P-1", "property": "band gap and magnetic moments under pressure", "method": {"name": "r²SCAN, from cells of slightly less and more volume with the shape and atoms relaxed, at 0 K", "program": "dft", "known_error": "In our tests of r²SCAN on nine mostly stiff crystals without moments, the gap's dE/d ln V was on average 1.0 eV from the measured one and its dE/dP 7 meV per GPa, though a soft crystal's error per GPa can be many times that, and those tests say nothing of a magnet's slopes."}, "notes": ["The remaining notes are on the crystal's structure and ground state.", "r²SCAN can choose the wrong magnetic order, or give one to a crystal that really has none."], "caution": "Some of these results are doubtful; see the notes after them.", "values": {"gap_slope_with_pressure_meV_per_GPa": 5.6, "gap_slope_with_log_volume_eV": -0.25, "least_direct_gap_slope_with_log_volume_eV": -0.41, "log_moment_slope_with_log_volume": 0.0, "hydrostatic_bulk_modulus_GPa": 44.6}, "structure": {"cell": {"a": 4.574, "b": 5.212, "c": 7.721, "alpha": 84.26, "beta": 91.31, "gamma": 87.13}, "sites": [["Ag", "2i", 0.4709, 0.4885, 0.2841], ["Ba", "1a", 0, 0, 0], ["Zn", "1b", 0, 0, 0.5], ["F", "2i", 0.1296, 0.7657, 0.3152], ["F", "2i", 0.1587, 0.7692, 0.7221], ["F", "2i", 0.3369, 0.2309, 0.4859], ["F", "2i", 0.4532, 0.2685, 0.9402]], "relaxed_in": "r²SCAN", "starting_structure": "a calculated one from the Alexandria database"}, "ground_state": {"method": "r²SCAN", "program": "dft", "energy_above_hull_meV_per_atom": 62, "band_gap_eV": 1.08, "magnetic_order": "antiferromagnetic"}, "notes_on_the_results": {"notes": ["With 2% less and more volume (steps of 0.02 in ln V), and the shape and atoms relaxed, in the same magnetic order, the pressure changes by +0.94 and −0.84 GPa, which is a bulk modulus of 44.6 GPa. Each 1% of volume changes a by 0.50%, b by 0.33% and c by 0.23%, and the angles too.", "The r²SCAN gap changes by +5 meV when squeezed and by −5 meV when stretched, so dE/d ln V is −0.25 eV and dE/dP is 5.6 meV per GPa.", "The least direct gap changes by +8 meV when squeezed and by −8 meV when stretched, so its dE/d ln V is −0.41 eV and its dE/dP is 9.1 meV per GPa.", "The integral of the spin density's size, which is 0.18 μB per atom, changes by +0.01% when squeezed and by −0.01% when stretched, so d ln m/d ln V is 0.00.", "A slope of under 1 eV in the volume is within the method's error, so even its sign is unsure.", "The remaining notes are on the crystal's structure and ground state.", "Without a U, the gap in r²SCAN of a compound with moments on an open d shell can be several times too narrow."]}, "run_times": {"this_property": ["r²SCAN relaxation in a fixed cell, 11 runs (24 atoms, 112 k-points, spin-polarised): from 40 s (2 steps) to 73 s (5 steps) on 16 vCPUs (AMD EPYC), summing to 10 min.", "r²SCAN single point with band energies, 3 runs (24 atoms, 112 k-points, bands at 73 k-points, spin-polarised): 45 to 55 s each on 16 vCPUs (AMD EPYC), summing to 2.5 min.", "Together these used 3.4 vCPU-hours."]}}